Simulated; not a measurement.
{"formula": "BaAgAs", "space_group": "I4_1md", "property": "electric field gradients and quadrupole couplings", "method": {"name": "r²SCAN+rVV10", "program": "dft", "known_error": "In our tests on 74 crystals, 83 quadrupole couplings of various elements lay typically 10% from the measured ones, and within 25% four times in five, though small ones can be far off."}, "notes": ["The gradients are for atoms at rest. Vzz is the tensor's principal value of largest size. A coupling is the size of eQVzz/h, for the isotope's tabulated quadrupole moment Q (Stone, IAEA, INDC(NDS)-0833, 2021)."], "caution": "The crystal's structure or ground state is in some doubt; see the notes after the results.", "values": {"sites": {"Ba": {"Vzz_1e21_V_per_m2": -6.01, "asymmetry": 0.58, "isotope": "137Ba", "quadrupole_coupling_size_MHz": 34.3, "highest_NQR_line_MHz": 18.1}, "Ag": {"Vzz_1e21_V_per_m2": 22.4, "asymmetry": 0.0}, "As": {"Vzz_1e21_V_per_m2": -12.9, "asymmetry": 0.05, "Vzz_axis": "at right angles to c", "isotope": "75As", "quadrupole_coupling_size_MHz": 97.2, "highest_NQR_line_MHz": 48.6}}}, "structure": {"cell": {"a": 4.553, "c": 15.864}, "sites": [["Ba", "4a", 0, 0, 0], ["Ag", "4a", 0, 0, 0.4156], ["As", "4a", 0, 0, 0.5825]], "relaxed_in": "r²SCAN+rVV10", "starting_structure": "a calculated one from the Alexandria database"}, "ground_state": {"method": "r²SCAN+rVV10", "program": "dft", "energy_above_hull_meV_per_atom": 42, "magnetic_order": "none"}, "notes_on_the_results": {"notes": ["Among the atoms of As, Vzz lies along 2 different directions.", "By Löwdin's projections, As's p orbital along the axis of Vzz holds 1.46 electrons, and the two across it 1.32 each on average. These counts move charge from anions to cations, so they compare only between sites with like neighbours, and to about 0.03 electron. In our tests an imbalance of under 0.2 electron followed the gradient poorly.", "The remaining notes are on the crystal's structure and ground state.", "The crystal lies 42 meV per atom above another structure of this formula, a measured one (COD 7209304) in space group P6_3/mmc.", "In r²SCAN+rVV10, a gap as narrow as this crystal's is often half the real one, or less."]}, "run_times": {"this_property": ["r²SCAN+rVV10 single point with electric field gradients (6 atoms, 243 k-points): 19 s on 4 vCPUs (Intel Xeon).", "r²SCAN+rVV10 single point (6 atoms, 243 k-points): 20 s on 4 vCPUs (Intel Xeon).", "Together these used 2.6 vCPU-minutes."]}}